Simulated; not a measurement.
{"material": "amorphous Si₈₈Zr₁₂ oxynitride with 83% N", "nominal_atomic_percent": {"N": 48.61, "O": 9.96, "Si": 36.46, "Zr": 4.97}, "how_its_cells_were_made": "The learned potential PET-MAD-S 1.6 cooled 6 melts of about 99 atoms (starting temperature 3500 to 4200 K) at 77 to 92 K/ps, with its pressure corrected to DFT's, to 45% of their starting temperature, and then to 300 K in a few ps. VASP, in r²SCAN+rVV10 without spin, then relaxed each glass's atoms and volume at 0 K. Springs kept the hot anions from pairing. So fast a quench leaves more disorder than a real glass has, and the composition may really crystallise or unmix.", "cell": "Number 3 of 6. One cell's values scatter about the glass's.", "atoms_in_the_cell": {"N": 48, "O": 10, "Si": 36, "Zr": 5}, "structure": {"method": "A learned potential's quench, last relaxed in r²SCAN+rVV10 by our DFT code.", "cubic_cell_side_angstrom": 10.458, "positions_angstrom": {"N": [[8.13, 9.07, 6.65], [2.58, 8.67, 3.96], [5.4, 1.63, 10.14], [6.36, 5.68, 3.71], [2.68, 2.14, 0.21], [1.24, 6.68, 7.38], [1.92, 8.0, 10.24], [7.99, 8.16, 4.02], [10.24, 3.06, 4.27], [1.01, 4.27, 1.95], [3.45, 4.39, 3.54], [5.08, 2.39, 4.94], [9.74, 2.1, 6.92], [8.97, 5.35, 2.9], [3.28, 10.4, 9.08], [8.3, 7.22, 8.91], [7.06, 9.75, 9.14], [2.54, 6.6, 2.19], [7.25, 1.39, 7.96], [5.83, 7.76, 7.74], [7.7, 1.4, 0.57], [7.63, 6.4, 6.21], [1.9, 3.55, 6.09], [9.82, 4.87, 6.36], [3.68, 4.5, 0.71], [7.56, 3.37, 5.81], [3.3, 8.7, 6.79], [3.46, 6.54, 8.45], [3.66, 3.09, 8.53], [7.23, 7.58, 0.86], [5.12, 8.71, 2.61], [1.01, 5.46, 4.48], [9.06, 9.32, 0.61], [7.51, 0.83, 4.48], [1.51, 4.94, 9.75], [6.66, 4.26, 1.04], [10.37, 6.54, 0.81], [5.53, 7.85, 5.09], [7.89, 4.17, 8.12], [10.43, 7.73, 5.22], [7.3, 2.96, 3.01], [10.21, 10.02, 4.44], [4.91, 2.14, 2.12], [5.66, 10.22, 6.37], [3.17, 1.07, 6.6], [3.18, 10.19, 1.46], [3.39, 6.09, 5.58], [4.67, 8.27, 10.32]], "O": [[2.76, 1.87, 3.15], [5.1, 6.36, 1.66], [4.39, 0.03, 4.19], [0.95, 10.23, 7.53], [0.49, 8.36, 2.45], [1.39, 2.16, 8.28], [9.4, 4.14, 0.06], [9.85, 0.9, 9.46], [5.69, 5.8, 9.66], [10.1, 1.12, 1.76]], "Si": [[4.99, 8.6, 6.52], [8.11, 2.63, 7.3], [2.48, 4.78, 5.0], [9.16, 8.87, 5.22], [10.45, 4.54, 3.37], [0.11, 3.35, 5.93], [5.6, 7.87, 1.22], [2.86, 7.0, 6.9], [3.63, 9.53, 3.01], [6.47, 2.44, 1.38], [2.61, 2.58, 7.28], [7.4, 4.67, 2.77], [7.11, 10.24, 7.44], [1.32, 7.4, 1.31], [8.13, 4.83, 6.53], [3.86, 1.57, 9.5], [5.22, 5.1, 0.65], [7.55, 7.57, 7.45], [6.85, 2.42, 4.58], [6.94, 6.87, 4.72], [0.28, 4.9, 0.52], [2.77, 3.72, 9.93], [9.25, 0.55, 0.51], [3.21, 9.23, 10.38], [2.61, 4.92, 2.05], [0.17, 1.14, 8.07], [4.53, 0.91, 5.62], [0.91, 8.73, 4.07], [4.9, 7.14, 9.03], [1.85, 6.54, 9.07], [0.33, 6.22, 5.94], [4.14, 2.77, 3.52], [7.97, 8.55, 10.03], [3.32, 1.47, 1.62], [6.82, 0.95, 9.63], [2.61, 10.13, 7.51]], "Zr": [[8.98, 7.52, 2.07], [9.44, 1.32, 3.6], [7.94, 5.26, 9.78], [6.41, 9.61, 4.15], [4.19, 6.74, 3.68]]}}, "density": {"method": "The volume that VASP's r²SCAN+rVV10 gave after the learned potential's quench.", "known_error": "It was 4% from the measured density (root mean square) in 45 oxide glasses and dense films.", "g_per_cm3": 3.34}, "thermal_conductivity": {"method": "Calculated by the harmonic theory of Allen and Feldman, in r²SCAN+rVV10 without spin, by our plane-wave PAW DFT code. That relaxed the cell's atoms again at its volume, to 0.003 eV/Å, and found its force constants by perturbation theory, at 500 eV and Γ. They were interpolated to 4×4×4 wavevectors, with the long-ranged forces of the Born charges. A mode's diffusivity sums its couplings to the others by the heat flux, and we gave that sum's delta function a Gaussian's standard deviation of 1.8 meV, which is four spacings of the lower half of the modes. The modes have Bose–Einstein statistics, and the structure is frozen at every temperature. Anharmonicity, the long free paths of sound waves, any electrons' heat and a film's interfaces are left out.", "known_error": "It usually reads low, and it failed its check on films. For about 55 bulk oxide glasses at room temperature, it gave a median 0.8 of the measured value, and 0.65 to 1.1 for eight in ten. About a quarter of those were measured as diffusivities, which we multiplied by our own heat capacities. For 19 oxide and nitride films the median was 0.8 too, but that range was 0.5 to 1.6, and it predicted the changes between one laboratory's films no better than assuming none. In–Zn and In–Ga–Zn oxides read 0.45 to 0.75, and no oxide of Hf or Zr could be checked. Other temperatures are nearly unchecked, and the cold values can be much lower still, as Si₃N₄'s was at 100 K.", "cautions": ["Some of these results are doubtful; see the notes after them."], "at_300_k_w_per_m_k": 1.11, "along_x_y_and_z_at_300_k_w_per_m_k": [1.03, 1.11, 1.18], "by_temperature_w_per_m_k": {"100 K": 0.407, "150 K": 0.651, "200 K": 0.845, "250 K": 0.993, "300 K": 1.11, "400 K": 1.26, "500 K": 1.36, "600 K": 1.42}, "notes_on_the_results": {"cautions": ["In this cell, halving or doubling the Gaussian changes the value at 100 K by 12%."]}}, "dielectric_response": {"method": "Perturbation theory in r²SCAN+rVV10 by our DFT code, on a shifted 2×2×2 mesh, with the ions' part from the harmonic modes at Γ. One soft mode can dominate that part in a cell.", "known_error": "These weren't themselves checked against measurements. In 356 oxide cells both constants were a median 2% above those of a method in VASP, whose static constant erred by about 25% against measured oxides. That one was 1.6 to 1.8 times too high for five of nine films with much La or Zr, and only 0.4 to 0.6 of the four highest measured constants, those of Nb₂O₅, SrTa₂O₆, LaLuO₃ and a bismuth borate.", "electronic_dielectric_constant": 4.22, "static_dielectric_constant": 10.2, "mean_born_charges_e": {"N": -2.53, "O": -2.07, "Si": 3.31, "Zr": 4.62}}, "run_times": ["r²SCAN+rVV10 relaxation, perturbation theory with a field and Allen–Feldman sums in our DFT code (99 atoms): 412 s on 16 vCPUs (AMD EPYC)."]}